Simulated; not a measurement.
{"series": "Core levels after a step on α-cristobalite SiO₂(101) with 4.9 single silanols per nm²: first MMe₃ binds at O–H and loses Me as CH₄; and in this step O₃ enters a C–H bond of the grafted group's Me", "what_changes": "the central atom M", "about": "These values are gathered from the members' own records, and the series may have further members that aren't given here. A pair of members is compared in the methods that have both. The methods disagree on it if two put it in opposite orders, each by more than any stated margin, and it's otherwise too close to tell if one is within that margin. Signs are counted likewise. A percentage is null where the mean size is within the margin. Agreement between methods doesn't show that they're right.", "quantities": [{"quantity": "O 1s binding energy from the clean face's vacuum level, in eV", "methods_and_checks": ["Plane-wave PAW DFT in VASP 6.6.1, as the difference of total energies with and without a core hole, corrected on a surface for the hole's periodic images. Each functional takes the same structure, which r²SCAN+rVV10 in our DFT code relaxed, mostly from a learned potential's proposal. Each element's binding energies are tied to one measured line, so the functionals' agreement on their size shows little, and it's their changes between members that test them. The runs have a frozen core, and on our test molecules r²SCAN's 2p shifts of Al, Si, P and S were on average 6 to 7% larger than all-electron PySCF's, by up to 0.6 eV, and some metals' were off by as large a share or more. A small shift whose initial- and final-state parts nearly cancel can be off by a larger one. A member with unlike atoms of an element gives the sort that its note names. Unless the quantity names an element, that atom can be of another element from one member to the next, as the one that binds comes first. Outside metals each face has its own zero, its vacuum level, so a change of binding energy between faces includes that of their potentials, and spectra wouldn't show it as it stands. Members can differ in their site and coverage, and their own records have the known errors."], "members": [{"member": "Al", "note": "1s of O in C2H6AlO3, bonded to H and O; its own record has a doubt; its sort is unchecked against measurements. Its energy was slow to settle, probably as electrons drifted into a level that the hole pulls down, so every functional's value may include some or all of that transfer.", "r²SCAN": 539.41, "HSE06": 539.56, "PBEsol": 539.39}, {"member": "Ga", "note": "1s of O in C2H6GaO3, bonded to H and O; its sort is unchecked against measurements", "r²SCAN": 538.74, "HSE06": 538.9, "PBEsol": 538.69}, {"member": "In", "note": "1s of O in C2H6InO3, bonded to H and O; its sort is unchecked against measurements", "r²SCAN": 538.78, "HSE06": 538.93, "PBEsol": 538.75}], "agreement": {"margin": 0.1, "all methods": {"on_each_member's_sign": {"agree": 3, "disagree": 0}, "on_each_pair's_order": {"agree": 2, "disagree": 0, "too_close_to_tell": 1}}, "HSE06 against r²SCAN": {"on_each_member's_sign": {"agree": 3, "disagree": 0}, "on_each_pair's_order": {"agree": 2, "disagree": 0, "too_close_to_tell": 1}, "mean_difference": 0.153, "mean_absolute_difference_as_percent_of_the_mean_size": 0.0, "mean_absolute_difference_in_changes_between_members_as_percent_of_their_mean_size": 1.5}, "PBEsol against r²SCAN": {"on_each_member's_sign": {"agree": 3, "disagree": 0}, "on_each_pair's_order": {"agree": 2, "disagree": 0, "too_close_to_tell": 1}, "mean_difference": -0.0333, "mean_absolute_difference_as_percent_of_the_mean_size": 0.0, "mean_absolute_difference_in_changes_between_members_as_percent_of_their_mean_size": 4.5}}}, {"quantity": "C 1s binding energy from the clean face's vacuum level, in eV", "methods_and_checks": ["Plane-wave PAW DFT in VASP 6.6.1, as the difference of total energies with and without a core hole, corrected on a surface for the hole's periodic images. Each functional takes the same structure, which r²SCAN+rVV10 in our DFT code relaxed, mostly from a learned potential's proposal. Each element's binding energies are tied to one measured line, so the functionals' agreement on their size shows little, and it's their changes between members that test them. The runs have a frozen core, and on our test molecules r²SCAN's 2p shifts of Al, Si, P and S were on average 6 to 7% larger than all-electron PySCF's, by up to 0.6 eV, and some metals' were off by as large a share or more. A small shift whose initial- and final-state parts nearly cancel can be off by a larger one. A member with unlike atoms of an element gives the sort that its note names. Unless the quantity names an element, that atom can be of another element from one member to the next, as the one that binds comes first. Outside metals each face has its own zero, its vacuum level, so a change of binding energy between faces includes that of their potentials, and spectra wouldn't show it as it stands. Members can differ in their site and coverage, and their own records have the known errors."], "members": [{"member": "Al", "note": "1s of C in C2H6AlO3, bonded to 3 H and Al; its sort is unchecked against measurements", "r²SCAN": 289.22, "HSE06": 289.26, "PBEsol": 289.32}, {"member": "Ga", "note": "1s of C in C2H6GaO3, bonded to 3 H and Ga; its sort is unchecked against measurements", "r²SCAN": 289.44, "HSE06": 289.47, "PBEsol": 289.5}, {"member": "In", "note": "1s of C in C2H6InO3, bonded to 3 H and In; its sort is unchecked against measurements", "r²SCAN": 289.42, "HSE06": 289.48, "PBEsol": 289.5}], "agreement": {"margin": 0.1, "all methods": {"on_each_member's_sign": {"agree": 3, "disagree": 0}, "on_each_pair's_order": {"agree": 2, "disagree": 0, "too_close_to_tell": 1}}, "HSE06 against r²SCAN": {"on_each_member's_sign": {"agree": 3, "disagree": 0}, "on_each_pair's_order": {"agree": 2, "disagree": 0, "too_close_to_tell": 1}, "mean_difference": 0.0433, "mean_absolute_difference_as_percent_of_the_mean_size": 0.0, "mean_absolute_difference_in_changes_between_members_as_percent_of_their_mean_size": 13.6}, "PBEsol against r²SCAN": {"on_each_member's_sign": {"agree": 3, "disagree": 0}, "on_each_pair's_order": {"agree": 2, "disagree": 0, "too_close_to_tell": 1}, "mean_difference": 0.08, "mean_absolute_difference_as_percent_of_the_mean_size": 0.0, "mean_absolute_difference_in_changes_between_members_as_percent_of_their_mean_size": 18.2}}}, {"quantity": "shift from the substrate's own line, of a surface atom that the species has changed, in eV", "methods_and_checks": ["Plane-wave PAW DFT in VASP 6.6.1, as the difference of total energies with and without a core hole, corrected on a surface for the hole's periodic images. Each functional takes the same structure, which r²SCAN+rVV10 in our DFT code relaxed, mostly from a learned potential's proposal. Each element's binding energies are tied to one measured line, so the functionals' agreement on their size shows little, and it's their changes between members that test them. The runs have a frozen core, and on our test molecules r²SCAN's 2p shifts of Al, Si, P and S were on average 6 to 7% larger than all-electron PySCF's, by up to 0.6 eV, and some metals' were off by as large a share or more. A small shift whose initial- and final-state parts nearly cancel can be off by a larger one. A member with unlike atoms of an element gives the sort that its note names. Unless the quantity names an element, that atom can be of another element from one member to the next, as the one that binds comes first. Outside metals each face has its own zero, its vacuum level, so a change of binding energy between faces includes that of their potentials, and spectra wouldn't show it as it stands. Members can differ in their site and coverage, and their own records have the known errors."], "members": [{"member": "Al", "note": "1s of surface O bonded to Si, and to Al of the species; its sort is unchecked against measurements", "r²SCAN": -1.15, "HSE06": -1.19, "PBEsol": -1.1}, {"member": "Ga", "note": "1s of surface O bonded to Si, and to Ga of the species; its sort is unchecked against measurements", "r²SCAN": -1.11, "HSE06": -1.12, "PBEsol": -1.03}, {"member": "In", "note": "1s of surface O bonded to Si, and to In of the species; its sort is unchecked against measurements", "r²SCAN": -1.47, "HSE06": -1.49, "PBEsol": -1.38}], "agreement": {"margin": 0.1, "all methods": {"on_each_member's_sign": {"agree": 3, "disagree": 0}, "on_each_pair's_order": {"agree": 2, "disagree": 0, "too_close_to_tell": 1}}, "HSE06 against r²SCAN": {"on_each_member's_sign": {"agree": 3, "disagree": 0}, "on_each_pair's_order": {"agree": 2, "disagree": 0, "too_close_to_tell": 1}, "mean_difference": -0.0233, "mean_absolute_difference_as_percent_of_the_mean_size": 1.9, "mean_absolute_difference_in_changes_between_members_as_percent_of_their_mean_size": 8.3}, "PBEsol against r²SCAN": {"on_each_member's_sign": {"agree": 3, "disagree": 0}, "on_each_pair's_order": {"agree": 2, "disagree": 0, "too_close_to_tell": 1}, "mean_difference": 0.0733, "mean_absolute_difference_as_percent_of_the_mean_size": 5.9, "mean_absolute_difference_in_changes_between_members_as_percent_of_their_mean_size": 11.1}}}]}